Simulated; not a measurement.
{"formula": "La13Zn2", "space_group": "P-1", "property": "relaxed structure and formation energy", "method": {"name": "r²SCAN", "program": "dft", "known_error": "On alloys and other crystals with few anions or none in our tests, it missed measured formation enthalpies by 0.05 eV per atom and volumes by 1.5% on average. Its competing phases and elements may have used any of our builds. Put on one zero, their energies agreed within 0.13 meV per atom in nine of ten, but about one magnetic run in fifty ended in another state."}, "notes": ["The hull is built from a list of measured and predicted phases of these elements, in the same method. Most of those were relaxed by a learned potential and then loosely by DFT, which in a few left the potential's cell as it was.", "The states at the Fermi level are averaged over about 0.1 eV.", "A label such as La1 counts that element's sites, in the structure's order.", "The formation energy is relative to double hcp La and hcp Zn.", "Our list of phases has no other structure of this formula, so none was compared."], "caution": "Some of these results are doubtful; see the notes after them.", "values": {"formation_energy_eV_per_atom": -0.078, "energy_above_hull_meV_per_atom": 19, "cohesive_energy_eV_per_atom": 3.68, "band_gap_eV": 0.0, "states_at_fermi_level_per_eV_per_atom": 1.17, "unenhanced_sommerfeld_coefficient_mJ_per_K2_per_mol_of_atoms": 2.77, "density_g_per_cm3": 6.15, "volume_Å3_per_atom": 34.83, "magnetic_order": "antiferromagnetic", "kind_of_order_is_decided_in_this_method": true, "net_moment_μB_per_formula_unit": 0.0, "dimensions_of_bonding": 3, "is_polar": false, "nearest_neighbours_Å": {"La–Zn": 3.13, "La–La": 3.41}, "neighbours": {"La1": "12 La at 3.62 to 3.99 Å", "La2": "2 Zn at 3.20 and 3.25 Å (109° apart) and 10 La at 3.59 to 3.93 Å", "La3": "2 Zn at 3.30 and 3.41 Å and 11 La at 3.46 to 4.15 Å", "La4": "12 La at 3.59 to 4.15 Å", "La5": "2 Zn at 3.13 and 3.32 Å and 9 La at 3.45 to 4.00 Å", "La6": "1 Zn at 3.16 Å and 10 La at 3.41 to 3.90 Å", "La7": "1 Zn at 3.28 Å and 12 La at 3.70 to 4.00 Å", "Zn": "8 La at 3.13 to 3.41 Å [cube]"}, "lowest_mixture_of_other_formulas": [{"formula": "La", "share_of_atoms": 0.6}, {"formula": "La2Zn", "space_group": "I4/mmm", "share_of_atoms": 0.4, "formation_energy_eV_per_atom": -0.242, "structure_is_by_analogy": true}], "energy_above_that_mixture_meV_per_atom": 19}, "structure": {"cell": {"a": 6.684, "b": 8.783, "c": 9.796, "alpha": 68.96, "beta": 77.51, "gamma": 81.58}, "sites": [["La", "1a", 0, 0, 0], ["La", "2i", 0.049, 0.4273, 0.6953], ["La", "2i", 0.208, 0.172, 0.2413], ["La", "2i", 0.2499, 0.5961, 0.9469], ["La", "2i", 0.2707, 0.9829, 0.6432], ["La", "2i", 0.4724, 0.3611, 0.4221], ["La", "2i", 0.4695, 0.7876, 0.161], ["Zn", "2i", 0.1184, 0.7905, 0.451]], "relaxed_in": "r²SCAN", "before_relaxation": {"source": "a calculated one from the Alexandria database", "space_group": "P-1", "cell": {"a": 6.625, "b": 8.734, "c": 9.731, "alpha": 68.85, "beta": 77.99, "gamma": 81.75}, "sites": [["La", "1a", 0, 0, 0], ["La", "2i", 0.0496, 0.4225, 0.6988], ["La", "2i", 0.2066, 0.173, 0.2386], ["La", "2i", 0.2485, 0.5955, 0.9499], ["La", "2i", 0.2769, 0.9837, 0.6453], ["La", "2i", 0.4667, 0.3648, 0.4197], ["La", "2i", 0.4691, 0.7921, 0.1599], ["Zn", "2i", 0.1185, 0.7914, 0.4547]]}}, "notes_on_the_results": {"notes": ["DFT reaches this structure both by itself and after a learned potential has taken the relaxation's first steps. No distortion of lower symmetry was looked for, except any that an order of spins or orbitals brings, so the crystal may be unstable against one.", "Only some starts reach its moments, and DFT often gives such a metal moments that the real one lacks, so this one's may not be real."]}, "run_times": {"relaxation_and_ground_state": ["The learned potential PET-MAD, first guess at the structure, which DFT may not use (15 atoms): 11 s on 4 vCPUs (Intel Xeon).", "r²SCAN single point, 36 runs: from 13 s (15 atoms, 72 k-points, light settings) to 6.9 min (15 atoms, 180 k-points, spin-polarised) on 16 vCPUs (AMD EPYC), summing to 65 min.", "r²SCAN relaxation, 5 runs (15 atoms): from 75 s (80 k-points, 9 steps) to 6.9 min (80 k-points, spin-polarised, 6 steps) on 16 vCPUs (AMD EPYC), summing to 19 min.", "r²SCAN single point with band energies (15 atoms, 180 k-points, bands at 250 k-points, spin-polarised): 12 min on 16 vCPUs (AMD EPYC).", "Together these used 25 vCPU-hours."]}}